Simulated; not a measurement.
{"formula": "Y2Zn3Sn", "space_group": "Fmmm", "property": "relaxed structure and formation energy", "method": {"name": "r²SCAN", "program": "dft", "known_error": "On alloys and other crystals with few anions or none in our tests, it missed measured formation enthalpies by 0.05 eV per atom and volumes by 1.5% on average. Its competing phases and elements may have used any of our builds. Put on one zero, their energies agreed within 0.13 meV per atom in nine of ten, but about one magnetic run in fifty ended in another state."}, "notes": ["A learned potential took the relaxation's first steps, and DFT finished it. No distortion of lower symmetry was looked for, except any that an order of spins or orbitals brings, so the crystal may be unstable against one.", "The values with spin–orbit coupling rest on a further run, with no atom moved and the spins started along c. All the others leave it out.", "The hull is built from a list of measured and predicted phases of these elements, in the same method. Most of those were relaxed by a learned potential and then loosely by DFT, which in a few left the potential's cell as it was.", "In our tests the cohesive energies of 22 transition metals missed by 0.4 eV per atom on average, and a compound carries its elements' errors in proportion.", "The states at the Fermi level are averaged over about 0.1 eV.", "A label such as Y1 counts that element's sites, in the structure's order.", "The formation energy is relative to hcp Y (ferromagnetic in r²SCAN, unlike the real metal; the moments lower that metal by about 40 meV per Y atom), hcp Zn and grey Sn.", "Our list of phases has no other structure of this formula, so none was compared.", "r²SCAN puts grey tin, the reference for Sn, about 0.1 eV per atom too far below white tin, the metal (against the real difference in Mehl et al., arXiv:2010.07168). So a metal's formation energy can be about 0.1 eV too high for each Sn atom, as our fit to measured intermetallics also finds, with a wide scatter. That changes its energy above the hull only where elemental Sn is a competing phase."], "caution": "Some of these results are doubtful; see the notes after them.", "values": {"formation_energy_eV_per_atom": -0.554, "energy_above_hull_meV_per_atom": 21, "cohesive_energy_eV_per_atom": 3.21, "band_gap_eV": 0.0, "states_at_fermi_level_per_eV_per_atom": 0.55, "unenhanced_sommerfeld_coefficient_mJ_per_K2_per_mol_of_atoms": 1.29, "density_g_per_cm3": 6.4, "volume_Å3_per_atom": 21.31, "magnetic_order": "ferromagnetic", "kind_of_order_is_decided_in_this_method": false, "net_moment_μB_per_formula_unit": 0.28, "formation_energy_with_spin_orbit_eV_per_atom": -0.554, "band_gap_with_spin_orbit_eV": 0.0, "dimensions_of_bonding": 3, "is_polar": false, "nearest_neighbours_Å": {"Zn–Zn": 2.48, "Zn–Sn": 2.67, "Y–Zn": 3.07, "Y–Sn": 3.18}, "neighbours": {"Y1": "4 Sn at 3.18 Å, 8 Zn (4 at 3.21 and 4 at 3.22 Å) and 2 Y at 3.67 Å", "Y2": "10 Zn (2 at 3.07, 4 at 3.08 and 4 at 3.22 Å), 2 Sn at 3.18 Å and 2 Y at 3.59 and 3.75 Å", "Zn1": "2 Zn at 2.51 Å, 1 Sn at 2.69 Å and 6 Y (2 at 3.07 and 4 at 3.21 Å)", "Zn2": "2 Zn at 2.48 and 2.51 Å, 1 Sn at 2.67 Å and 6 Y (2 at 3.08 and 4 at 3.22 Å)", "Sn": "3 Zn (2 at 2.67 and 1 at 2.69 Å) and 6 Y at 3.18 Å"}, "lowest_mixture_of_other_formulas": [{"formula": "Y2Zn5Sn", "space_group": "Cmcm", "share_of_atoms": 0.571, "formation_energy_eV_per_atom": -0.502, "structure_is_by_analogy": true}, {"formula": "Y5Sn4", "space_group": "Pnma", "share_of_atoms": 0.214, "formation_energy_eV_per_atom": -0.891, "structure_is_from": "the Materials Project"}, {"formula": "YZn2", "space_group": "Imma", "share_of_atoms": 0.214, "formation_energy_eV_per_atom": -0.453, "structure_is_by_analogy": true}], "energy_above_that_mixture_meV_per_atom": 21}, "structure": {"cell": {"a": 7.339, "b": 8.976, "c": 15.526}, "sites": [["Y", "8f", 0.25, 0.25, 0.25], ["Y", "8g", 0.2444, 0, 0], ["Zn", "8i", 0, 0, 0.1608], ["Zn", "16m", 0, 0.2426, 0.0798], ["Sn", "8i", 0, 0, 0.3342]], "relaxed_in": "r²SCAN", "before_relaxation": {"source": "a calculated one from the Alexandria database", "space_group": "Fmmm", "cell": {"a": 7.261, "b": 9.087, "c": 15.744}, "sites": [["Y", "8f", 0.25, 0.25, 0.25], ["Y", "8g", 0.2442, 0, 0], ["Zn", "8i", 0, 0, 0.161], ["Zn", "16m", 0, 0.243, 0.0797], ["Sn", "8i", 0, 0, 0.3342]]}}, "notes_on_the_results": {"notes": ["Its moments are too faint for the states to be ranked, so the kind of order isn't decided.", "The relaxed crystal is itself among the listed phases, one from Alexandria.", "DFT often gives a metal weak moments that the real one lacks, so this one's may not be real.", "Its states at the Fermi level have no value with spin–orbit coupling, since the ground state and the further runs with it and without it don't all have the same net moment, which may or may not be the coupling's doing."]}, "run_times": {"relaxation_and_ground_state": ["The learned potential PET-MAD, first guess at the structure, which DFT may not use (12 atoms): 10 s on 4 vCPUs (Intel Xeon).", "r²SCAN single point, 7 runs (12 atoms): from 11 s (128 k-points, light settings) to 32 s (128 k-points, spin-polarised, light settings) on 4 vCPUs (AMD EPYC), summing to 2.3 min.", "r²SCAN single point, 5 runs (spin-polarised): from 12 s (12 atoms, 128 k-points, light settings) to 33 s (12 atoms, 400 k-points) on 16 vCPUs (AMD EPYC), summing to 96 s.", "r²SCAN relaxation, 2 runs (12 atoms, spin-polarised): 26 s (189 k-points, 6 steps) and 37 s (400 k-points, 4 steps) on 16 vCPUs (AMD EPYC).", "r²SCAN single point with band energies (12 atoms, 400 k-points, bands at 160 k-points, spin-polarised): 37 s on 16 vCPUs (AMD EPYC).", "r²SCAN single point with density of states (12 atoms, 75 k-points, 600-point k-mesh for the density of states, spin-polarised): 19 s on 16 vCPUs (AMD EPYC).", "r²SCAN+SOC single point with density of states (12 atoms, 75 k-points, 600-point k-mesh for the density of states): 45 s on 16 vCPUs (AMD EPYC).", "Together these used 79 vCPU-minutes."]}}